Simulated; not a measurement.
{"formula": "RbYS2", "space_group": "R-3m", "property": "point defect", "of": {"defect": "Cr on Y's site"}, "method": {"name": "DD-RSH-CAM supercell at one k-point, with the atoms held where r²SCAN+rVV10 left them after a search in PBEsol, and corrected for its size", "program": "Our DFT code for the hybrid's energies, with VASP 6.6.1 for the search and the defect's orbitals, our DFT code for the band gap and the permittivities, and pydefect 0.10.1 for the correction", "known_error": "Only four levels of V to Ni in semiconductors were checked, which were 0.5 eV from measured ones on average and up to 1.2. Those checks against measurement, and any on this hybrid's levels in the notes, took its energies from VASP, and weren't repeated with our DFT code's, which are used here."}, "notes": ["Charges from +4 to −3 were calculated, in a supercell of 48 atoms whose images lie 11.4 Å apart. There, at one mean-value k-point, away from Γ, VASP relaxed 50 defect structures with PBEsol, and then, with r²SCAN+rVV10, the best at each charge that the defect held. A relaxation stops, often at its first step in the second functional, once it is predicted to gain under 4 meV more in the first or 8 meV in the second, and that gain is counted. One that runs out of steps may have up to 50 meV left. The size correction (after Kumagai and Oba) uses a static permittivity of 7.2 to 12.4 by axis.", "Only the nearest neighbours are listed, so longer bonds may be left out.", "The remaining notes are on the crystal's structure and ground state.", "The gap in r²SCAN+rVV10 is typically 20 to 30% too narrow, by our tests."], "caution": "Some of these results are doubtful; see the notes after them.", "values": {"host_band_gap_eV": 4.07, "stable_charges": [2, 0, -1], "transition_levels": [{"charges": "+2/0", "above_valence_band_eV": 0.75, "below_conduction_band_eV": 3.32}, {"charges": "0/-1", "above_valence_band_eV": 2.36, "below_conduction_band_eV": 1.71}]}, "structure": {"cell": {"a": 4.046, "c": 22.828}, "sites": [["Rb", "3a", 0, 0, 0], ["Y", "3b", 0, 0, 0.5], ["S", "6c", 0, 0, 0.2313]], "relaxed_in": "r²SCAN+rVV10", "starting_structure": "a measured one from the Crystallography Open Database"}, "ground_state": {"method": "r²SCAN+rVV10", "program": "our DFT code", "energy_above_hull_meV_per_atom": 0, "magnetic_order": "none"}, "notes_on_the_results": {"notes": ["VASP then ran DD-RSH-CAM on eight of the defect's structures and on the perfect cell, with the atoms held. Those are the states that were stable in r²SCAN or might become so, with any other spin that lay lowest in PBEsol but that neither of the two could hold, and the hybrid hasn't tested any other charge. The valence-band top is the perfect cell's highest level, moved by r²SCAN's step from its k-point to the true top, and the gap of 4.1 eV is DD-RSH-CAM's by our DFT code. DD-RSH-CAM's share of exact exchange falls from 100% at short range to 22% at long range, which is the inverse of the crystal's electronic permittivity, and is half way between at 0.4 Å. Our DFT code then ran each of VASP's DD-RSH-CAM supercells again, with its own PAW files, starting from VASP's spins, and sought no other spin. The hybrid's energies and forces, the potentials for its size corrections and the perfect cell's levels are all our DFT code's. VASP's runs give only the shapes and heights of the defect's orbitals, which decide whether a state counts, and the atoms' shares of the spin.", "As the Fermi level rises through the gap, the defect's charge goes from +2 to 0, then −1. (+2/0) lies 0.75 eV above the valence-band top and 3.32 eV below the conduction-band bottom. It takes more than one electron at once (negative U), and there the charge +1 lies 0.53 eV higher. (0/−1) lies 2.36 eV above the valence-band top and 1.71 eV below the conduction-band bottom.", "Counting from the valence-band top, the study from r²SCAN+rVV10's energies, in HSE06's gap of 3.3 eV, has (+2/0) at 0.20 eV; (0/−1) at 2.60 eV. That puts (+2/0) 3.06 eV and (0/−1) 0.66 eV below HSE06's conduction-band bottom.", "At a charge of +2, with three unpaired electrons and 92% of the atoms' spin on one Cr, it has 6 S at 2.38 to 2.57 Å, where Y had 6 S at 2.76 Å, and lies 0.4 Å off the site, and 2 S atoms have moved 0.8 Å towards the defect's site, and two S have formed a bond of 2.12 Å. At a charge of 0, with three unpaired electrons and 91% of the atoms' spin on one Cr, it has 6 S at 2.55 Å, where Y had 6 S at 2.76 Å. At a charge of −1, with four unpaired electrons and 98% of the atoms' spin on one Cr, it has 6 S at 2.56 to 2.76 Å, where Y had 6 S at 2.76 Å.", "In DD-RSH-CAM some of the charge is in a band at a charge of −3, so that state is left out.", "At a charge of +3, DD-RSH-CAM leaves a force of 0.8 eV/Å, net of any in the perfect cell, on an atom of a localised state that misses being stable by 0.48 eV, so that state might gain up to some tenths of an eV by relaxing.", "At a charge of +1 and −1 at least one starting structure didn't settle, or rearranged the whole cell, and is left out. Where Cr has a partly filled d or f shell, its levels are less sure, since its structures and spins come from semilocal functionals, and a hybrid too can misplace such a shell."]}, "run_times": {"this_property": ["Our DFT code, r²SCAN DFPT permittivity and Born charges with their ground state (4 atoms, 100 k-points, further k-points of its own for the field's response): 15 s on 4 vCPUs (AMD EPYC).", "Our DFT code, RPA@r²SCAN dielectric matrix at one q-point with its ground state (4 atoms, 4 k-points, 968 empty bands, 150 eV screening cutoff): 8 s on 16 vCPUs (Intel Xeon).", "Our DFT code, DD-RSH-CAM single point (4 atoms, 100 k-points): 9 s on 16 vCPUs (AMD EPYC).", "Our DFT code, r²SCAN single point, 2 runs (4 atoms): 4 s (100 k-points) and 6 s (392 k-points) on 4 vCPUs (AMD EPYC).", "Our DFT code, r²SCAN single point with band energies, 2 runs (4 atoms, 100 k-points): 4 s (bands at 8 k-points) and 6 s (bands at 68 k-points) on 4 vCPUs (AMD EPYC).", "Our DFT code, HSE06 single point (4 atoms, 100 k-points): 10 s on 16 vCPUs (AMD EPYC).", "Our DFT code, r²SCAN single point with band energies (4 atoms, 196 k-points, bands at 4 k-points): 5 s on 4 vCPUs (AMD EPYC).", "Our DFT code, r²SCAN DFPT Γ-point phonons, permittivity and Born charges with their ground state (4 atoms, 100 k-points, further k-points of its own for the field's response): 23 s on 4 vCPUs (AMD EPYC).", "pydefect, finite-size charge corrections, 66 runs: 2 to 6 s each on 4 vCPUs (AMD EPYC), summing to 2.6 min.", "Our DFT code, DD-RSH-CAM single point of a supercell, 9 runs (48 atoms, 1 k-point): from 3.2 min to 23 min (both of those: spin-polarised) on 4 vCPUs (Intel Xeon), summing to 2.1 h.", "Its runs, timed or not, include those on the perfect crystal, and the semilocal search for the defect's structures."]}}